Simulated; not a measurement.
{"formula": "CoVO4", "space_group": "Cmcm", "property": "spin–orbit splittings at the band edges", "method": {"name": "r²SCAN with spin–orbit coupling", "program": "dft", "known_error": "In our tests on 11 semiconductors with no atom heavier than tellurium, r²SCAN's split-off energies were typically 5% under the measured ones (in Carrier and Wei, arXiv:cond-mat/0403409), while its gaps are usually too narrow, and its spin splittings have had only one test against measurement (Sakano et al., arXiv:1205.3005)."}, "notes": ["The bands, and so the gap, were made self-consistent with spin–orbit coupling, with no atom moved.", "The crystal has an inversion, which with time reversal keeps every level twofold, so no band's spins are split.", "Coordinates of k are in the reciprocal axes of the conventional cell.", "The remaining notes are on the crystal's structure and ground state.", "In a compound of low-spin Fe, Co or Ni without moments, the gap in r²SCAN+U can be too wide as well as too narrow."], "caution": "The crystal's structure or ground state is in some doubt; see the notes after the results.", "values": {"r²SCAN_gap_without_the_coupling_eV": 1.08, "r²SCAN_gap_with_the_coupling_eV": 1.08, "valence_top_at": "zone-boundary point k = (0.5, 0.5, 0)", "conduction_bottom_at": "Γ", "valence_spin_splitting_meV": 0, "valence_spin_splitting_coefficient_α_eV_Å": 0, "conduction_spin_splitting_meV": 0, "conduction_spin_splitting_coefficient_α_eV_Å": 0}, "structure": {"cell": {"a": 5.451, "b": 8.128, "c": 5.763}, "sites": [["Co", "4a", 0, 0, 0], ["V", "4c", 0, 0.3536, 0.25], ["O", "8f", 0, 0.2306, 0.0228], ["O", "8g", 0.2308, 0.9828, 0.25]], "relaxed_in": "r²SCAN+U (U = 2.3 eV on Co and 1 eV on V)", "starting_structure": "a calculated one from the Materials Project"}, "ground_state": {"method": "r²SCAN+U", "program": "dft", "energy_above_hull_meV_per_atom": 38, "magnetic_order": "none"}, "notes_on_the_results": {"notes": ["Without the coupling, neither edge is a threefold level that lies clear of the other bands, so no split-off energy is given.", "The remaining notes are on the crystal's structure and ground state.", "Only estimates put some other structures of this formula higher, so one may still be lower. They rest partly on a stored DFT result in the DFT code's r²SCAN+U+rVV10, shifted by a fit to the scale of the DFT code's r²SCAN+U, and partly on a structure that a learned potential relaxed, and DFT didn't."]}, "run_times": {"this_property": ["r²SCAN single point, 2 runs (12 atoms): 6 s (72 k-points) and 10 s (320 k-points) on 4 vCPUs (AMD EPYC).", "r²SCAN single point with band energies, 2 runs (12 atoms, 72 k-points): 6 s (bands at 20 k-points) and 12 s (bands at 92 k-points) on 4 vCPUs (AMD EPYC).", "r²SCAN+SOC single point with band energies (12 atoms, 72 k-points, with a search for the band edges over many further k-points): 7 s on 16 vCPUs (AMD EPYC).", "Together these used 4.1 vCPU-minutes."]}}